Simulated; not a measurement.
{"formula": "Ba3Pd2Sb4", "space_group": "C2/m", "property": "Mössbauer parameters", "of": {"nucleus": "121Sb"}, "method": {"name": "r²SCAN+rVV10", "program": "dft", "known_error": "In our tests its isomer shifts missed 16 measured ones by 0.5 mm/s on average, and its quadrupole couplings missed 83 measured ones of various elements, three of them Sb's, by 10% in the median."}, "notes": ["The parameters are for atoms at rest. Velocities are for the γ ray of 37.13 keV. The coupling is eQVzz, for the ground level's tabulated quadrupole moment Q of −543 mb (Stone, IAEA, INDC(NDS)-0833, 2021). A site's number counts its element's sites in the structure's order.", "The isomer shift is against InSb, from the density at the nucleus by a straight line that is fitted to the measured shifts of 16 sites. In our tests that line put InSb itself at +0.47 mm/s, and not at zero. How well it ranks similar crystals hasn't been tested.", "Spin–orbit coupling is left out, which can move the gradients at and beside Sb. In our tests it moved some heavy elements' by next to nothing, and Bi's in Bi₂Se₃ by over half."], "structure": {"cell": {"a": 12.696, "b": 4.796, "c": 9.499, "beta": 109.98}, "sites": [["Ba", "2a", 0, 0, 0], ["Ba", "4i", 0.3883, 0, 0.3237], ["Pd", "4i", 0.3125, 0, 0.6601], ["Sb", "4i", 0.1249, 0, 0.4007], ["Sb", "4i", 0.2806, 0, 0.9235]], "relaxed_in": "r²SCAN+rVV10", "starting_structure": "a calculated one from the Alexandria database"}, "values": {"sites": {"Sb1": {"isomer_shift_mm_per_s": 0.8, "quadrupole_coupling_mm_per_s": -6.7, "Vzz_1e21_V_per_m2": 15.3, "asymmetry": 0.34, "Vzz_axis": "at 80° to its shortest bond (to Pd)"}, "Sb2": {"isomer_shift_mm_per_s": -0.69, "quadrupole_coupling_mm_per_s": 16.39, "Vzz_1e21_V_per_m2": -37.4, "asymmetry": 0.36, "Vzz_axis": "at 76° to its shortest bond (to Pd)"}}, "mean_isomer_shift_mm_per_s": 0.05}, "ground_state": {"method": "r²SCAN+rVV10", "program": "dft", "energy_above_hull_meV_per_atom": 60, "magnetic_order": "none"}, "notes_on_the_results": {"notes": ["By Löwdin's projections, Sb1's valence shell holds 1.55 s and 3.62 p electrons, of which the p orbital along the axis of Vzz holds 1.12 electrons, and the two across it 1.25 each on average; Sb2's valence shell holds 1.60 s and 3.45 p electrons, of which the p orbital along the axis of Vzz holds 1.40 electrons, and the two across it 1.03 each on average. These counts move charge from anions to cations, so they compare only between sites with like neighbours, and to about 0.03 electron. In our tests such counts followed large changes of a gradient, but not always those of about 10%. In a few test crystals an s electron was worth about −19 mm/s of shift, and a p electron +1.", "The remaining notes are on the crystal's structure and ground state.", "Another structure of this formula, one from Alexandria in space group C2/m too but with its atoms arranged differently, lies 47 meV per atom below the crystal."]}, "run_times": {"this_property": ["r²SCAN+rVV10 single point with electric field gradients, 2 runs (9 atoms): 62 s (1,600 k-points) and 65 s (768 k-points) on 16 vCPUs (Intel Xeon).", "r²SCAN+rVV10 single point (9 atoms, 392 k-points): 33 s on 16 vCPUs (Intel Xeon).", "Together these used 43 vCPU-minutes."]}}